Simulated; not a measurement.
{"formula": "CuSO4·5H2O", "space_group": "P-1", "property": "magnetic ordering temperature, exchange couplings and magnons", "method": {"name": "r²SCAN+U+rVV10 (U = 3 eV on Cu) fit to collinear orders' energies, with a classical Monte Carlo", "program": "The DFT code and UppASD 6.0.2", "known_error": "Our tests had too few crystals with such spins to give its error."}, "notes": ["These values belong to the calculated collinear order, which may well not be the real one, and another order would have others.", "The couplings are from the energies of collinear orders, with the relaxed crystal held. 16 runs were made, in cells of up to 84 atoms. The k-meshes have 16 to 32 points.", "Without a U, this fit gave KCuF₃ five times its measured temperature, so with spins on Cu its temperatures may be far too high.", "The model leaves out anisotropy, which can hold a collinear order against a small gain.", "The Curie–Weiss temperature is much rougher than an ordering temperature, and can have the wrong sign where couplings compete.", "A coupling's neighbours are the number of such pairs that an atom of its first site has, on average.", "With the same couplings, quantum spins S would have mean-field and Curie–Weiss temperatures (S + 1)/S times as large as these classical ones.", "With a U the couplings and magnons may still be too strong. Classical spins order too low, which can hide that in the temperature.", "An element's sites are numbered as they come in the structure.", "The remaining notes are on the crystal's structure and ground state.", "In our tests on ten oxides and oxychlorides of divalent Cu, the gap in r²SCAN with a U missed measured ones by 0.4 eV on average, and was from 1.0 too narrow to 0.4 too wide.", "r²SCAN+U+rVV10 can choose the wrong magnetic order, or give one to a crystal that really has none."], "caution": "Some of these results are doubtful; see the notes after them.", "structure": {"cell": {"a": 5.956, "b": 6.018, "c": 10.435, "alpha": 77.09, "beta": 82.51, "gamma": 72.4}, "sites": [["Cu", "1a", 0, 0, 0], ["Cu", "1g", 0, 0.5, 0.5], ["H", "2i", 0.0832, 0.1871, 0.7061], ["H", "2i", 0.1195, 0.3102, 0.0957], ["H", "2i", 0.1626, 0.635, 0.8828], ["H", "2i", 0.2228, 0.7887, 0.5132], ["H", "2i", 0.2422, 0.6032, 0.6487], ["H", "2i", 0.2941, 0.9063, 0.3049], ["H", "2i", 0.3324, 0.1684, 0.6252], ["H", "2i", 0.3281, 0.0995, 0.3731], ["H", "2i", 0.3424, 0.1811, 0.8741], ["H", "2i", 0.4291, 0.8935, 0.8905], ["S", "2i", 0.3775, 0.5131, 0.2155], ["O", "2i", 0.0182, 0.7353, 0.9208], ["O", "2i", 0.1605, 0.2034, 0.6177], ["O", "2i", 0.1366, 0.6924, 0.5787], ["O", "2i", 0.2059, 0.7514, 0.1862], ["O", "2i", 0.2942, 0.0339, 0.8987], ["O", "2i", 0.3345, 0.3975, 0.3532], ["O", "2i", 0.3636, 0.364, 0.1232], ["O", "2i", 0.3662, 0.9273, 0.3785], ["O", "2i", 0.3792, 0.4563, 0.8006]], "relaxed_in": "r²SCAN+U+rVV10 (U = 3 eV on Cu)", "starting_structure": "a measured one from the Crystallography Open Database"}, "values": {"curie_temperature_K": null, "mean_field_temperature_K": null, "curie_weiss_temperature_K": -0.62, "model_keeps_the_order": false, "magnon_bandwidth_meV": null, "mean_spins_with_what_they_induce_μB": {"Cu1": 1.0, "Cu2": 1.0}, "chief_couplings": [{"pair": "Cu1–Cu2", "distance_Å": 5.41, "neighbours": 2, "J_meV": 0.02}, {"pair": "Cu1–Cu1", "distance_Å": 6.02, "neighbours": 2, "J_meV": 0.02}, {"pair": "Cu2–Cu2", "distance_Å": 6.02, "neighbours": 2, "J_meV": -0.23}]}, "measured": ["Measured: Curie-Weiss temperature -0.7 K (Curie-Weiss fit to paramagnetic susceptibility).", "Measured: Curie-Weiss temperature -0.6 K (approximate)."], "ground_state": {"method": "r²SCAN+U+rVV10", "program": "dft", "energy_above_hull_meV_per_atom": 0, "magnetic_order": "ferromagnetic", "kind_of_order_is_decided_in_this_method": false}, "notes_on_the_results": {"notes": ["They are fitted to E = −Σ J e·e over pairs of unit vectors, so a positive J favours parallel spins. There are 7 couplings, out to 7.1 Å, which take in those of longer bonds. Of the couplings, 4 are too small to tell from none, and taken as none. The fit misses the energies by 0.01 meV per spin, where those energies span 0.26 meV per spin. One of the orders lies 0.21 meV per spin below the calculated order.", "All of one atom's couplings add up to: Cu1 +0.09, Cu2 −0.42 meV.", "Cooled in UppASD, the model ends in a spiral or canted state, 0.21 meV per spin below this order. In that state the Cu1–Cu2 pairs at 5.41 Å that are parallel in this order have a mean cosine of +0.55, and the Cu2–Cu2 pairs at 6.02 Å that are parallel in this order have a mean cosine of −1.00.", "In a classical Monte Carlo (UppASD) the cooled state orders at 0.26 K, against 1.8 K in mean field. Since that state isn't the collinear order that was calculated, neither of its temperatures is given as a value. In one direction its order has next to no stiffness, since its layers or chains are hardly coupled or since couplings cancel, and a lone layer or chain of such spins never quite orders. So the Monte Carlo's figure is only an estimate: the temperature at which the order spreads across the finite sample that was simulated, or across one of its layers. Whether and where the real crystal orders would depend on its anisotropy and on quantum fluctuations, which are left out.", "The remaining notes are on the crystal's structure and ground state.", "Its volume ends 5% smaller than in the measured structure from which it began. The calculation leaves out thermal and zero-point expansion.", "Learned potentials relaxed some other structures of this formula and put them higher, and DFT didn't calculate them, so one may still be lower.", "The magnetic order is undecided, since the lowest states are too close to rank with confidence."]}, "run_times": {"this_property": ["r²SCAN+U+rVV10 single point, 16 runs (spin-polarised): from 15 s (42 atoms, 32 k-points) to 31 s (84 atoms, 16 k-points) on 16 vCPUs (AMD EPYC), summing to 6.3 min.", "UppASD, classical Heisenberg Monte Carlo temperature scan with the model's ground state (2 spins and 4 couplings per cell, supercells of some thousands of spins): 31 s on 16 vCPUs (AMD EPYC).", "Together these used 1.8 vCPU-hours."]}}